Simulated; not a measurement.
{"step": "CH3C(C)CCH2* + O* → CH3C(C)CCH* + OH*", "face": "Ru(0001)", "about": "Part of a network of reactions for the thermal atomic layer deposition of Ru on itself. The slab was cut from the crystal at rev-vdW-DF2's lattice (a = 2.711, c = 4.276 Å), and is 6.4 Å thick, with its lowest 50% of atoms held. In rev-vdW-DF2's tests of this slab with Cl, CO and an adatom, a finer k-mesh than the energies' moved an energy of adsorption by up to 0.01 eV (0.5%), a wider cell (where the site was the same) by 0.01 eV (0.6%), and more held layers by 0.07 eV (3.3%), where the percentages are of those energies' mean size.", "method": "Plane-wave PAW DFT in our DFT code. rev-vdW-DF2 made the structures and vibrations, from starts that learned potentials proposed, and r²SCAN+rVV10, optB88-vdW and RPBE are single points on those structures. optB88-vdW is close kin to rev-vdW-DF2, so their agreement shows little, and RPBE has no dispersion, so it binds large fragments too weakly. A star marks what is adsorbed. Each fragment is alone in its cell on a clean face, where a film that grows is crowded and rough. Energies are electronic, with no zero-point energy unless they say so. The slab is Ru64, with its lowest 32 atoms held, in a cell of 1.02 nm² by 25 Å, with a dipole correction. Its k-mesh is 2×2 shifted for structures and 3×3 shifted for energies, which are extrapolated from a Gaussian smearing of 0.2 eV. Each energy had a search for lower electronic states. rev-vdW-DF2's also tested for a magnet, and the other methods have spin only where it found one. Wavenumbers are with the slab held still, so by the reduced mass the stretch of a bond to one of its atoms is too low, by up to about half where that atom is much the lighter. Reactants and products are each at their lowest found, and apart, from runs that aren't among those timed here. Atoms count as bonded within 1.22 times the sum of their covalent radii plus 0.1 Å, and hollows of different stacking aren't told apart.", "search": "The learned potential PET-MAD began 18 scans and 40 guesses with the bonds half made, and refined the lowest, which it also tried at 24 other places. Another learned potential climbed from 32 copies of the lowest tops. DFT tried 2 of the lowest paths, and a lower one may exist. Moves between sites and conformers are taken to be faster than the step. One calculator jumped between all these structures, which is the likely cause of any warning on its trajectory's energy.", "known_errors": ["Against 15 barriers of small molecules on Ru, Rh, Ir and NiAl, derived from measurements (three are those of functionals that match molecular beams, one of them RPBE), the mean absolute error was 0.41 eV (46% of the mean size) in rev-vdW-DF2, 0.50 (55%) in r²SCAN+rVV10, 0.35 (39%) in optB88-vdW and 0.16 (18%) in RPBE. On average rev-vdW-DF2 put the 7 from the gas 0.56 eV (77%) too low, the 5 splittings on the surface 0.29 eV (31%) too low and the 3 recombinations 0.28 eV (22%) too high. In rev-vdW-DF2, 29 differences between them of over 0.2 eV (0.87 on average) were 58% off, and 86% had the right sign. So rev-vdW-DF2 missed our pass mark (0.2 eV and 25%, with differences under 50% off and 85% right in sign). RPBE met it. Trends between faces are barely tested. No measured case had a halogen, a precursor or a large ligand, or was on Mo or a silicide.", "A random 162 steps were searched again on PET-MAD alone, about three times as hard and from another seed. In rev-vdW-DF2 its top was over 0.1 eV lower (about 14% of a typical barrier) in 24, and that much higher in 11. Only 10 of the lower ones were converged saddles that lead to the products, and those were at most 0.5 eV lower.", "As a test of the program alone, VASP made r²SCAN+rVV10 single points on the same structures for 1099 steps of smaller fragments without spin. Its barriers differed from our DFT code's by a mean 0.004 eV (0.6% of their mean size), and by at most 0.03."], "outcome": "The top is a saddle that was converged on DFT's forces, with a negative curvature along its mode. DFT relaxations from its two sides gave the structures before and after it. Those could stop at 0.05 eV/Å, so either may be a shelf and no true minimum.", "top_above_the_reactants_eV": {"rev-vdW-DF2": 1.48, "r²SCAN+rVV10": 1.54, "optB88-vdW": 1.58, "RPBE": 1.53, "range": "0.10 eV, 7% of their mean size (0.10 eV without RPBE)"}, "reaction_energy_eV": {"rev-vdW-DF2": 0.41, "r²SCAN+rVV10": 0.42, "optB88-vdW": 0.48, "RPBE": 0.41, "range": "0.07 eV, 16% of their mean size (0.07 eV without RPBE)", "signs": "agree"}, "rates": {"about": "By transition-state theory, at kT/h over the highest in free energy of the top and the two sides, with no tunnelling, diffusion or count of equivalent paths. Where two fragments meet, a constant is per site, and is to be multiplied by both coverages. The adsorbate's atoms vibrate harmonically on a rigid slab, with imaginary modes and those under 50 cm⁻¹ raised to that, which understates the entropy of what is loosely bound.", "°C": [200, 300, 400], "forward": {"rev-vdW-DF2_zero_point_change_to_the_top_eV": -0.16, "rev-vdW-DF2_prefactor_over_the_top_at_300_°C_per_s": "1.2e+13", "log10_rate_constant_per_s": {"rev-vdW-DF2": [-1.1, 1.5, 3.2], "r²SCAN+rVV10": [-1.7, 0.9, 2.8], "optB88-vdW": [-2.2, 0.6, 2.5], "RPBE": [-1.6, 1.1, 2.9], "range": [1.1, 0.9, 0.7], "range_without_RPBE": [1.1, 0.9, 0.7]}}, "backward": {"rev-vdW-DF2_zero_point_change_to_the_top_eV": -0.12, "rev-vdW-DF2_prefactor_over_the_top_at_300_°C_per_s": "3.7e+12", "log10_rate_constant_per_s": {"rev-vdW-DF2": [2.5, 4.2, 5.5], "r²SCAN+rVV10": [1.9, 3.7, 5.1], "optB88-vdW": [2.1, 4.0, 5.2], "RPBE": [1.9, 3.8, 5.1], "range": [0.6, 0.5, 0.4], "range_without_RPBE": [0.6, 0.5, 0.4]}}}, "in_rev-vdW-DF2": {"apart": {"CH3C(C)CCH2*": "C to 3 Ru; C to 1 Ru (×2); C to 2 Ru", "O*": "O to 3 Ru", "CH3C(C)CCH*": "C to 3 Ru; C to 1 Ru; C to 2 Ru (×2)", "OH*": "O to 3 Ru"}, "along_the_path": {"before": {"eV_against_the_top_on_the_structures_mesh": -0.95, "parting_C8–H10_Å": 1.1, "forming_H10–O11_Å": 2.86, "bonded": "C to 3 Ru; C to 1 Ru (×2); C to 2 Ru; O to 3 Ru"}, "top": {"eV_against_the_top_on_the_structures_mesh": 0.0, "parting_C8–H10_Å": 1.47, "forming_H10–O11_Å": 1.29, "bonded": "C to 3 Ru; C to 1 Ru; C to 2 Ru (×2); H to 1 Ru; O to 3 Ru"}, "after": {"eV_against_the_top_on_the_structures_mesh": -1.02, "parting_C8–H10_Å": 4.42, "forming_H10–O11_Å": 0.97, "bonded": "C to 3 Ru; C to 1 Ru; C to 2 Ru (×2); O to 3 Ru"}}, "at_the_top": {"bonds_to_the_slab_Å": {"C1–Ru(s)": [1.99, 2.0, 2.1], "C2–Ru(s)": [2.25], "C7–Ru(s)": [2.07, 2.17], "C8–Ru(s)": [2.14, 2.31], "H10–Ru(s)": [1.93], "O11–Ru(s)": [2.06, 2.11, 2.17]}, "own_bonds_Å": {"C1–C2": 1.45, "C2–C3": 1.5, "C2–C7": 1.42, "C7–C8": 1.41}, "bader_charge_e": -1.53, "bader_charges_e": {"C1": -0.5, "C2": -0.01, "C3": 0.04, "C7": -0.29, "C8": -0.37, "O11": -0.93}, "work_function_eV": {"clean": 5.3, "with_it": 4.61}, "d_band_centre_of_the_bonded_atoms_when_clean_eV": -1.46, "largest_move_of_a_slab_atom_Å": 0.16, "wavenumbers_cm-1": "1574i 105 148 159 233 282 293 315 330 384 423 437 503 509 584 630 717 790 960 983 1002 1042 1111 1255 1347 1350 1419 1422 1462 2937 2999 3026 3028", "structure_Å": "C1 0.00 0.00 1.25; C2 0.26 1.08 2.18; C3 -0.58 1.41 3.38; H4 -0.60 2.49 3.57; H5 -0.17 0.91 4.27; H6 -1.61 1.05 3.23; C7 1.34 1.87 1.71; C8 1.97 3.13 1.85; H9 2.66 3.40 2.66; H10 0.89 4.13 1.87; O11 -0.08 4.84 1.41; Ru(s) -1.45 -0.68 0.08; Ru(s) 1.44 -0.71 0.05; Ru(s) -0.04 1.72 0.05; Ru(s) 2.69 1.74 0.16; Ru(s) 1.42 4.10 0.02; Ru(s) -1.42 4.04 0.06; Ru(s) -0.01 6.46 0.06"}}, "run_times": ["a search for a fragment's poses with the learned potential PET-MAD (74 atoms): 211 s on 16 vCPUs (AMD EPYC).", "a search for a step's saddles with the learned potential PET-MAD (75 atoms): 995 s on 16 vCPUs (AMD EPYC).", "rev-vdW-DF2 search for a saddle and its ends in our DFT code, with the learned potential PET-MAD choosing the steps (75 atoms): 807 s on 16 vCPUs (AMD EPYC).", "rev-vdW-DF2 relaxation of a slab in our DFT code (64 atoms): 29 s on 16 vCPUs (AMD EPYC).", "rev-vdW-DF2 single point on a slab in our DFT code, with a search for lower electronic states, 3 runs (64 to 75 atoms): 18 to 319 s each on 16 vCPUs (AMD EPYC).", "r²SCAN+rVV10 single point on a slab in our DFT code, with a search for lower electronic states, 2 runs (64 to 75 atoms): 115 to 150 s each on 16 vCPUs (AMD EPYC).", "optB88-vdW single point on a slab in our DFT code, with a search for lower electronic states, 2 runs (64 to 75 atoms): 35 to 47 s each on 16 vCPUs (AMD EPYC).", "RPBE single point on a slab in our DFT code, with a search for lower electronic states, 2 runs (64 to 75 atoms): 31 to 58 s each on 16 vCPUs (AMD EPYC).", "searches for saddles and their ends with a learned potential, and not DFT (75 atoms): 14 s on one shared H100.", "rev-vdW-DF2 force constants of an adsorbate by finite differences in our DFT code, 2 runs (75 atoms): 463 to 500 s each on 16 vCPUs (AMD EPYC)."]}